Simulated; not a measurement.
{"formula": "AgSbO3", "space_group": "Fd-3m", "property": "pair of antisites", "of": {"defect": "Ag and Sb on each other's sites", "charge": 0}, "method": {"name": "r²SCAN supercell, relaxed in a fixed cell", "program": "dft", "known_error": "It wasn't checked against measurement; in our tests larger cells changed it by up to 0.52 eV, and may change it by more where the two atoms aren't neighbours or leave their sites."}, "notes": ["Two nearby atoms of unlike elements, from among Ag and Sb, were exchanged in a supercell of 80 atoms that repeats every 10.3 Å, and all atoms were relaxed in the fixed cell.", "Only the neutral defect was calculated, though in a crystal with a gap a charged one may cost less.", "The values leave out spin–orbit coupling.", "The remaining notes are on the crystal's structure and ground state.", "r²SCAN puts Cu's and Ag's filled d levels too high, so such a compound's gap is typically 0.8 to 1.5 eV too narrow, and can close.", "With spin–orbit coupling a gap in r²SCAN is usually too narrow, so it needn't be nearer the real one than the gap without."], "caution": "Some of these results are doubtful; see the notes after them.", "values": {"energy_to_exchange_two_nearby_atoms_eV": 4.95}, "structure": {"origin_choice": 2, "cell": {"a": 10.285}, "sites": [["Ag", "16c", 0, 0, 0], ["Sb", "16d", 0.5, 0.5, 0.5], ["O", "48f", 0.4257, 0.125, 0.125]], "relaxed_in": "r²SCAN", "starting_structure": "a measured one from the Crystallography Open Database"}, "ground_state": {"method": "r²SCAN", "program": "dft", "energy_above_hull_meV_per_atom": 0, "magnetic_order": "none"}, "notes_on_the_results": {"notes": ["Another defect let the crystal relax to a form that is 4 meV per atom lower, so the crystal is unstable at 0 K.", "The pair is Ag–Sb (3.64 Å), whose exchange takes 4.95 eV.", "The mean distance to the atoms that were nearest to each site goes from 2.56 to 2.51 Å with Sb on Ag's site (6 O, which end at 2.00 to 3.10 Å) and from 1.97 to 2.14 Å with Ag on Sb's site (6 O, which end at 1.99 to 2.28 Å). Those atoms are each site's nearest before the swap, and needn't be so afterwards. The distances that shorten by 0.4 Å or more, to under 3.6 Å, are 2 O–Sb from 2.56 to 2.00 Å, 8 Ag–Ag from 3.64 to 3.16 Å and 2 O–Sb from 4.14 to 3.59 Å.", "The crystal's gap in r²SCAN is 0.95 eV, and the swap leaves 4.0 electrons in it, about 0.6 eV above the valence band. Further filled levels lie up to about 0.2 eV above the valence band. In so small a cell, the swap's energy can lie 0.5 eV from a lone one's.", "The swap is set against the supercell relaxed without it, which lies 0.04 eV under the undistorted crystal. One Ag lies 6.3 Å away, about as far as the supercell reaches, yet its bond to one O, which is 5.3 Å from the defect, goes from 2.56 to 2.80 Å. So the distortion may be that of the defect and its copies together, and a lone one's may differ. A learned potential (PET-OMat) finds the crystal itself ready to distort, as DFT does, so DFT started from the undistorted crystal. Other minima weren't looked for, and one may be lower."]}, "run_times": {"this_property": ["The learned potential PET-OMat, relaxations of a supercell with an antisite pair (80 atoms, 1 defect position): 1.9 min on 16 vCPUs (AMD EPYC).", "r²SCAN relaxation in a fixed cell, 2 runs (80 atoms, 3×3×3 k-mesh): 2.5 min (8 steps) and 3.5 min (13 steps) on 16 vCPUs (AMD EPYC).", "r²SCAN single point, 4 runs (80 atoms): from 99 s (54 k-points) to 2.0 min (3×3×3 k-mesh, spin-polarised) on 16 vCPUs, summing to 7.3 min.", "r²SCAN single point (20 atoms, 108 k-points): 8 s on 4 vCPUs (AMD EPYC).", "Together these used 4.1 vCPU-hours.", "Its runs, timed or not, include those on the perfect crystal."]}}